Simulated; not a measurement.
{"formula": "Y3IrAl3GeSi", "space_group": "P-6", "property": "orbital make-up of the electronic states", "method": {"name": "r²SCAN, with Löwdin's projections of the states", "program": "our DFT code", "known_error": "In our tests on 61 crystals, our DFT code and VASP agreed within 0.05 eV on a centre and 1 point on a share nine times in ten, but another choice of orbitals often changes a share by 10 to 60% of itself, and typically moves a centre by 0.1 eV, or by 0.3 for an early metal's d and 0.7 for a metal's p."}, "notes": ["Our DFT code projects the states on free atoms' orbitals, made orthogonal by Löwdin's method, and our own script averages over energy, so counts and shares are approximate.", "A shell's centre is the mean energy of the middle 80% of its filled states, over all its element's atoms, and its marks are the means around their 10% and 90% points. Its count includes its share of the bonds, so a formally empty shell has one too.", "Energies are from the Fermi level, and states are counted down to −12 eV, or −17 for Y 4d, Al 3p, Ge 4s, Ge 4p and Si 3p. A shell may have gaps between its marks, so its centre is a mean and needn't be a level. Weight in a distant band can pull a mark far out, and the centre too.", "Densities of states are of both spins, and are converged to about 5%, except beside narrow peaks and in dips. Those at the Fermi level are averaged over about 0.1 eV, so beside a steep edge they take in its tail.", "The rest of the states lies in shells that aren't named, such as most elements' outer s, or in no orbital, as between the atoms. Most metals' empty p shells aren't projected on, so their neighbours' counts and shares take in part of that weight.", "The d shell of Y is wide enough to take in part of the neighbours' states, so its weight in the filled states and at the Fermi level can be too high.", "These states are calculated without spin–orbit coupling, which would split Ir 5d."], "structure": {"cell": {"a": 6.93, "c": 4.221}, "sites": [["Y", "3j", 0.416, 0.0013, 0], ["Ir", "1a", 0, 0, 0], ["Al", "3k", 0.2307, 0.2267, 0.5], ["Ge", "1d", "1/3", "2/3", 0.5], ["Si", "1f", "2/3", "1/3", 0.5]], "relaxed_in": "r²SCAN", "starting_structure": "a calculated one from the Open Quantum Materials Database"}, "values": {"filled_shells": {"Y 4d": {"electrons_per_atom": 2.2, "centre_eV": -2.85, "lower_mark_eV": -7.2, "upper_mark_eV": -0.6}, "Ir 5d": {"electrons_per_atom": 8.1, "centre_eV": -3.26, "lower_mark_eV": -4.8, "upper_mark_eV": -1.9}, "Al 3p": {"electrons_per_atom": 2.2, "centre_eV": -3.77, "lower_mark_eV": -8.3, "upper_mark_eV": -1.1}, "Ge 4s": {"electrons_per_atom": 1.3, "centre_eV": -9.22, "lower_mark_eV": -10.2, "upper_mark_eV": -5.5}, "Ge 4p": {"electrons_per_atom": 3.1, "centre_eV": -3.02, "lower_mark_eV": -5.7, "upper_mark_eV": -1.5}, "Si 3p": {"electrons_per_atom": 3.1, "centre_eV": -3.07, "lower_mark_eV": -5.7, "upper_mark_eV": -1.5}}, "states_at_the_fermi_level_per_eV_per_atom": 0.24, "mean_states_per_eV_per_atom_in_ranges_from_the_fermi_level": {"−1.5 to 0 eV": 0.34, "−0.3 to 0 eV": 0.21, "0 to 0.3 eV": 0.28, "0 to 1.5 eV": 0.5}, "shares_at_the_fermi_level_percent": {"Y 4d": 58, "Al 3p": 18, "Ir 5d": 10, "Ge 4p": 3, "Si 3p": 3, "the rest": 7}, "states_at_the_fermi_level_per_eV_per_atom_of_its_element": {"Y 4d": 0.42, "Ir 5d": 0.21, "Al 3p": 0.13, "Ge 4s": 0.011, "Ge 4p": 0.073, "Si 3p": 0.072}}, "ground_state": {"method": "r²SCAN", "program": "our DFT code", "energy_above_hull_meV_per_atom": 0, "magnetic_order": "none"}, "notes_on_the_results": {"notes": ["Within 1.5 eV of the Fermi level the density of states, per eV and atom and averaged over about 0.1 eV, is highest (0.86) at +1.30 eV. Within 1.5 eV of the Fermi level it is lowest (0.17) at −0.60 eV."]}, "run_times": {"this_property": ["Our DFT code, r²SCAN single point with density of states (9 atoms, 324 k-points, 1,936-point k-mesh for the density of states): 24 s on 16 vCPUs (AMD EPYC)."]}}